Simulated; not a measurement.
{"formula": "InPSe2S2", "space_group": "P1", "property": "spin–orbit splittings at the band edges", "method": {"name": "r²SCAN with spin–orbit coupling", "program": "dft", "known_error": "In our tests on 11 semiconductors with no atom heavier than tellurium, r²SCAN's split-off energies were typically 5% under the measured ones (in Carrier and Wei, arXiv:cond-mat/0403409), while its gaps are usually too narrow, and its spin splittings have had only one test against measurement (Sakano et al., arXiv:1205.3005)."}, "notes": ["The bands, and so the gap, were made self-consistent with spin–orbit coupling, with no atom moved.", "Coordinates of k are in the reciprocal axes of the conventional cell.", "The remaining notes are on the crystal's structure and ground state.", "The gap in r²SCAN+rVV10 is typically 20 to 30% too narrow, by our tests."], "structure": {"cell": {"a": 5.8, "b": 5.795, "c": 6.107, "alpha": 117.2, "beta": 117.61, "gamma": 90.2}, "sites": [["In", "1a", 0, 0, 0], ["P", "1a", 0.7652, 0.2468, 0.4999], ["Se", "1a", 0.4376, 0.8716, 0.249], ["Se", "1a", 0.6257, 0.5631, 0.7462], ["S", "1a", 0.1092, 0.1698, 0.7384], ["S", "1a", 0.8394, 0.3673, 0.2664]], "relaxed_in": "r²SCAN+rVV10", "starting_structure": "a calculated one from the Open Quantum Materials Database"}, "values": {"r²SCAN_gap_without_the_coupling_eV": 2.25, "r²SCAN_gap_with_the_coupling_eV": 2.25, "valence_top_at": "near k = (0.47, −0.51, 0.01)", "conduction_bottom_at": "zone-boundary point k = (0, 0, 0.5)", "valence_spin_splitting_meV": 7, "valence_spin_splitting_coefficient_α_eV_Å": 0.11, "conduction_spin_splitting_meV": 0, "conduction_spin_splitting_coefficient_α_eV_Å": 0.08}, "ground_state": {"method": "r²SCAN+rVV10", "program": "dft", "energy_above_hull_meV_per_atom": 26, "magnetic_order": "none"}, "notes_on_the_results": {"notes": ["Without the coupling, neither edge is a threefold level that lies clear of the other bands, so no split-off energy is given.", "Spins at the valence edge: the band's two branches lie 6.8 meV apart. The edge lies 0.038 Å⁻¹ from the zone-boundary point k = (0.5, −0.5, 0), where time reversal makes them meet, and 1.5 meV higher than the band there. Near that point they part by 2αk, with a linear coefficient α of 0.11 eV Å roughly along [2 1 3], 0.08 roughly along [3 0 −2], and next to nothing at right angles to both. The spins mix Rashba's pattern with a radial one. Their component along any one axis makes up at most 66% of their squared length, with each direction of k weighted by its splitting squared. Rashba's pattern makes up 31% of the spins' squared length, with the same weights.", "Spins at the conduction edge: the band's two branches lie within 1 meV of each other. Near the zone-boundary point k = (0, 0, 0.5) they part by 2αk, with a linear coefficient α of 0.08 eV Å roughly along [2 3 1], 0.06 roughly along [3 −2 0], and next to nothing at right angles to both. The spins turn the opposite way to k as k goes round the point, in Dresselhaus's pattern. Their component along any one axis makes up at most 61% of their squared length, with each direction of k weighted by its splitting squared. Rashba's pattern makes up 8% of the spins' squared length, with the same weights."]}, "run_times": {"this_property": ["r²SCAN single point, 2 runs (6 atoms): 14 s (4×4×4 k-mesh) and 31 s (294 k-points) on 4 vCPUs (AMD EPYC).", "r²SCAN single point with band energies (6 atoms, 4×4×4 k-mesh, bands at 229 k-points): 13 s on 16 vCPUs (AMD EPYC).", "r²SCAN single point with band energies, 2 runs (6 atoms, 4×4×4 k-mesh): 13 s (bands at 15 k-points) and 20 s (bands at 51 k-points) on 4 vCPUs (AMD EPYC).", "r²SCAN+SOC single point with band energies (6 atoms, 4×4×4 k-mesh, with a search for the band edges over many further k-points): 25 s on 16 vCPUs (AMD EPYC).", "Together these used 15 vCPU-minutes."]}}